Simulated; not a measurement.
{"step": "Mo(CH3C(O)CHC(CH2)O)* → Mo* + CH3C(O)CHC(CH2)O*", "face": "Mo(321)", "about": "Part of a network of reactions for the thermal atomic layer deposition of Mo on itself. The slab was cut from the crystal at rev-vdW-DF2's lattice (a = 3.149 Å), and is 8.2 Å thick, with its lowest 45% of atoms held. It has narrow (110) terraces, between close-packed steps. In rev-vdW-DF2's tests of this slab with Cl, CO and an adatom, a finer k-mesh than the energies' moved an energy of adsorption by up to 0.02 eV (0.9%), a wider cell (where the site was the same) by 0.010 eV (0.5%), and more held layers by 0.007 eV (0.4%), where the percentages are of those energies' mean size.", "method": "Plane-wave PAW DFT in our DFT code. rev-vdW-DF2 made the structures and vibrations, from starts that learned potentials proposed, and r²SCAN+rVV10, optB88-vdW and RPBE are single points on those structures. optB88-vdW is close kin to rev-vdW-DF2, so their agreement shows little, and RPBE has no dispersion, so it binds large fragments too weakly. A star marks what is adsorbed. Each fragment is alone in its cell on a clean face, where a film that grows is crowded and rough. Energies are electronic, with no zero-point energy unless they say so. The slab is Mo66, with its lowest 30 atoms held, in a cell of 1.11 nm² by 25 Å, with a dipole correction. Its k-mesh is 2×2 shifted for structures and 3×3 for energies, which are extrapolated from a Gaussian smearing of 0.2 eV. Each energy had a search for lower electronic states. rev-vdW-DF2's also tested for a magnet, and the other methods have spin only where it found one. Wavenumbers are with the slab held still, so by the reduced mass the stretch of a bond to one of its atoms is too low, by up to about half where that atom is much the lighter. Reactants and products are each at their lowest found, and apart, from runs that aren't among those timed here. Atoms count as bonded within 1.22 times the sum of their covalent radii plus 0.1 Å, and hollows of different stacking aren't told apart.", "search": "The learned potential PET-MAD began 32 scans, and refined the lowest, which it also tried at 24 other places. Another learned potential climbed from 32 copies of the lowest tops. DFT tried 3 of the lowest paths, and a lower one may exist. Moves between sites and conformers are taken to be faster than the step. One calculator jumped between all these structures, which is the likely cause of any warning on its trajectory's energy.", "known_errors": ["Against 15 barriers of small molecules on Ru, Rh, Ir and NiAl, derived from measurements (three are those of functionals that match molecular beams, one of them RPBE), the mean absolute error was 0.41 eV (46% of the mean size) in rev-vdW-DF2, 0.50 (55%) in r²SCAN+rVV10, 0.35 (39%) in optB88-vdW and 0.16 (18%) in RPBE. On average rev-vdW-DF2 put the 7 from the gas 0.56 eV (77%) too low, the 5 splittings on the surface 0.29 eV (31%) too low and the 3 recombinations 0.28 eV (22%) too high. In rev-vdW-DF2, 29 differences between them of over 0.2 eV (0.87 on average) were 58% off, and 86% had the right sign. So rev-vdW-DF2 missed our pass mark (0.2 eV and 25%, with differences under 50% off and 85% right in sign). RPBE met it. Trends between faces are barely tested. No measured case had a halogen, a precursor or a large ligand, or was on Mo or a silicide.", "In all 26 whole reactions that were checked against tabulated enthalpies (of metal halides, carbonyls and RuO₄), all four methods put the way from the gaseous precursor to the film too far uphill, by a mean 1.6 to 1.9 eV a molecule (47% to 57% of the mean size). Their spread doesn't show this error, and how it's shared among the steps is unknown.", "A random 162 steps were searched again on PET-MAD alone, about three times as hard and from another seed. In rev-vdW-DF2 its top was over 0.1 eV lower (about 14% of a typical barrier) in 24, and that much higher in 11. Only 10 of the lower ones were converged saddles that lead to the products, and those were at most 0.5 eV lower.", "As a test of the program alone, VASP made r²SCAN+rVV10 single points on the same structures for 1099 steps of smaller fragments without spin. Its barriers differed from our DFT code's by a mean 0.004 eV (0.6% of their mean size), and by at most 0.03."], "outcome": "The top is a saddle that was converged on DFT's forces, with a negative curvature along its mode. DFT relaxations from its two sides gave the structures before and after it. Those could stop at 0.05 eV/Å, so either may be a shelf and no true minimum.", "top_above_the_reactants_eV": {"rev-vdW-DF2": 0.84, "r²SCAN+rVV10": 0.78, "optB88-vdW": 0.75, "RPBE": 1.14, "range": "0.39 eV, 44% of their mean size (0.09 eV without RPBE)"}, "reaction_energy_eV": {"rev-vdW-DF2": 0.03, "r²SCAN+rVV10": 0.07, "optB88-vdW": -0.06, "RPBE": -0.13, "range": "0.20 eV, of values near zero (0.13 eV without RPBE)", "signs": "differ"}, "rates": {"about": "By transition-state theory, at kT/h over the highest in free energy of the top and the two sides, with no tunnelling, diffusion or count of equivalent paths. Where two fragments meet, a constant is per site, and is to be multiplied by both coverages. The adsorbate's atoms vibrate harmonically on a rigid slab, with imaginary modes and those under 50 cm⁻¹ raised to that, which understates the entropy of what is loosely bound.", "°C": [200, 300, 400], "forward": {"rev-vdW-DF2_zero_point_change_to_the_top_eV": 0.0, "rev-vdW-DF2_prefactor_over_the_top_at_300_°C_per_s": "3.0e+12", "log10_rate_constant_per_s": {"rev-vdW-DF2": [3.5, 5.1, 6.2], "r²SCAN+rVV10": [4.2, 5.6, 6.7], "optB88-vdW": [4.4, 5.8, 6.8], "RPBE": [0.2, 2.4, 3.9], "range": [4.2, 3.4, 2.9], "range_without_RPBE": [0.9, 0.7, 0.6]}}, "backward": {"rev-vdW-DF2_zero_point_change_to_the_top_eV": -0.04, "rev-vdW-DF2_prefactor_over_the_top_at_300_°C_per_s": "1.4e+12", "log10_rate_constant_per_s": {"rev-vdW-DF2": [4.1, 5.5, 6.5], "r²SCAN+rVV10": [5.1, 6.4, 7.2], "optB88-vdW": [4.0, 5.4, 6.4], "RPBE": [-0.9, 1.4, 3.0], "range": [6.0, 5.0, 4.2], "range_without_RPBE": [1.1, 1.0, 0.8]}}}, "in_rev-vdW-DF2": {"apart": {"Mo(CH3C(O)CHC(CH2)O)*": "Mo to 6 Mo; C to 2 Mo (×3); C to 1 Mo; H to 1 Mo; O to 2 Mo", "Mo*": "Mo to 6 Mo", "CH3C(O)CHC(CH2)O*": "C to 2 Mo (×3); C to 1 Mo; O to 2 Mo (×2)"}, "along_the_path": {"before": {"eV_against_the_top_on_the_structures_mesh": -0.1, "parting_Mo1–C2_Å": 2.42, "bonded": "Mo to 6 Mo; C to 1 Mo (×3); C to 2 Mo; O to 3 Mo (×2)"}, "top": {"eV_against_the_top_on_the_structures_mesh": 0.0, "parting_Mo1–C2_Å": 2.95, "bonded": "Mo to 5 Mo; C to 1 Mo (×4); O to 3 Mo (×2)"}, "after": {"eV_against_the_top_on_the_structures_mesh": -0.53, "parting_Mo1–C2_Å": 4.14, "bonded": "Mo to 6 Mo; C to 1 Mo (×3); O to 3 Mo (×2); C to 2 Mo"}}, "at_the_top": {"bonds_to_the_slab_Å": {"Mo1–Mo(s)": [2.43, 2.46, 2.61, 2.77, 3.38], "C2–Mo(s)": [2.24], "C5–Mo(s)": [2.63], "O6–Mo(s)": [2.15, 2.17, 2.25], "C7–Mo(s)": [2.27], "C9–Mo(s)": [2.4], "O14–Mo(s)": [2.12, 2.22, 2.24]}, "own_bonds_Å": {"C2–C5": 1.46, "C5–O6": 1.39, "C5–C7": 1.43, "C7–C9": 1.45, "C9–C10": 1.51, "C9–O14": 1.44}, "bader_charge_e": -2.11, "bader_charges_e": {"Mo1": -0.01, "C2": -0.27, "C5": 0.37, "O6": -1.17, "C7": -0.17, "C9": 0.21, "C10": -0.02, "O14": -1.12}, "work_function_eV": {"clean": 4.45, "with_it": 3.8}, "d_band_centre_of_the_bonded_atoms_when_clean_eV": -0.2, "largest_move_of_a_slab_atom_Å": 0.2, "wavenumbers_cm-1": "58i 115 136 174 196 219 224 231 249 261 279 318 351 414 424 459 481 521 563 638 667 757 830 911 944 992 1025 1036 1141 1199 1228 1330 1342 1359 1414 1468 2619 2753 2914 2980 3020 3041", "structure_Å": "Mo1 0.00 0.00 0.65; C2 1.44 -2.31 1.79; H3 1.55 -1.22 2.00; H4 1.08 -2.84 2.68; C5 2.67 -2.86 1.24; O6 3.40 -2.01 0.42; C7 3.30 -4.04 1.75; H8 2.95 -4.40 2.72; C9 4.48 -4.71 1.21; C10 5.24 -5.60 2.16; H11 4.58 -6.04 2.92; H12 6.04 -5.02 2.65; H13 5.82 -6.43 1.65; O14 5.38 -3.95 0.40; Mo(s) -1.52 1.06 -1.41; Mo(s) 0.50 -0.84 -1.57; Mo(s) 1.45 1.69 -0.70; Mo(s) -1.74 -1.62 0.04; Mo(s) 0.35 -3.31 0.10; Mo(s) 2.43 -2.69 -1.49; Mo(s) 3.39 -0.15 -0.67; Mo(s) 5.32 -2.07 -0.59; Mo(s) 2.45 -5.30 0.07; Mo(s) 4.45 -4.59 -1.52; Mo(s) 7.35 -4.07 -0.67"}}, "run_times": ["a search for a fragment's poses with the learned potential PET-MAD (80 atoms): 867 s on 16 vCPUs (AMD EPYC).", "a search for a step's saddles with the learned potential PET-MAD (80 atoms): 925 s on 16 vCPUs (AMD EPYC).", "rev-vdW-DF2 search for a saddle and its ends in our DFT code, with the learned potential PET-MAD choosing the steps (80 atoms): 1,075 s on 16 vCPUs (AMD EPYC).", "rev-vdW-DF2 relaxation of a slab in our DFT code (66 atoms): 29 s on 16 vCPUs (AMD EPYC).", "rev-vdW-DF2 single point on a slab in our DFT code, with a search for lower electronic states, 3 runs (66 to 80 atoms): 16 to 743 s each on 16 vCPUs (AMD EPYC, Intel Xeon).", "r²SCAN+rVV10 single point on a slab in our DFT code, with a search for lower electronic states, 2 runs (66 to 80 atoms): 117 to 602 s each on 16 vCPUs (AMD EPYC, Intel Xeon).", "optB88-vdW single point on a slab in our DFT code, with a search for lower electronic states, 2 runs (66 to 80 atoms): 36 to 106 s each on 16 vCPUs (AMD EPYC).", "RPBE single point on a slab in our DFT code, with a search for lower electronic states, 2 runs (66 to 80 atoms): 34 to 67 s each on 16 vCPUs (AMD EPYC, Intel Xeon).", "searches for saddles and their ends with a learned potential, and not DFT (80 atoms): 34 s on one shared H100.", "rev-vdW-DF2 force constants of an adsorbate by finite differences in our DFT code, 3 runs (80 atoms): 372 to 1,748 s each on 16 vCPUs (AMD EPYC, Intel Xeon)."]}